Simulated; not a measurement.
{"formula": "Cs2NpBr4Cl2", "space_group": "C2/m", "property": "orbital make-up of the electronic states", "method": {"name": "r²SCAN+U (U = 1 eV on Np), with Löwdin's projections of the states", "program": "dft", "known_error": "We haven't tested it with a U on an f shell, and without a U another choice of orbitals often changes a share by 10 to 60% of itself, and typically moves a centre by 0.1 eV, or by 0.3 for an early metal's d and 0.7 for a metal's p."}, "notes": ["The DFT code projects the states on free atoms' orbitals, made orthogonal by Löwdin's method, and our own script averages over energy, so counts and shares are approximate.", "A shell's centre is the mean energy of the middle 80% of its filled states, over all its element's atoms, and its marks are the means around their 10% and 90% points. Its count includes its share of the bonds, so a formally empty shell has one too.", "Energies are from the valence-band top, and states are counted down to −12 eV, or −17 for Cs 5p, Np 6d, Br 4p and Cl 3p. A shell may have gaps between its marks, so its centre is a mean and needn't be a level. Weight in a distant band can pull a mark far out, and the centre too.", "The U lowers the filled states of the shell that it acts on and raises the empty ones, so these figures depend on its size.", "In reality the 5f states of Np are much changed by spin–orbit coupling and by correlation, which are left out, so their figures are only a rough guide.", "The shares of the highest filled and the lowest empty state are means over any states that are degenerate with them. Those within 0.3 eV can differ, since a flatter band nearby can outweigh that state.", "The rest of the states lies in shells that aren't named, such as most elements' outer s, or in no orbital, as between the atoms. Most metals' empty p shells aren't projected on, so their neighbours' counts and shares take in part of that weight.", "The empty d shell of Cs isn't projected on, so the other atoms' shares take in part of that weight.", "The d shell of Np is wide enough to take in part of the neighbours' states, so its weight in the filled states can be too high.", "These states are calculated without spin–orbit coupling, which would split Br 4p and Cs 5p.", "The remaining notes are on the crystal's structure and ground state.", "The ground state's moments on neptunium are the spins alone, without the orbital moments that spin–orbit coupling brings. The real moments on neptunium, and their order, may be quite different, or they may vanish.", "With spin–orbit coupling a gap in r²SCAN+U is usually too narrow, so it needn't be nearer the real one than the gap without.", "r²SCAN+U can choose the wrong magnetic order, or give one to a crystal that really has none."], "caution": "The crystal's structure or ground state is in some doubt; see the notes after the results.", "values": {"filled_shells": {"Cs 5p": {"electrons_per_atom": 6.0, "centre_eV": -6.56, "lower_mark_eV": -6.6, "upper_mark_eV": -6.5}, "Np 6d": {"electrons_per_atom": 2.2, "centre_eV": null, "lower_mark_eV": null, "upper_mark_eV": -1.4}, "Np 5f": {"electrons_per_atom": 3.8, "centre_eV": -0.84, "lower_mark_eV": -1.7, "upper_mark_eV": -0.1}, "Br 4p": {"electrons_per_atom": 5.4, "centre_eV": -1.11, "lower_mark_eV": -2.2, "upper_mark_eV": -0.3}, "Cl 3p": {"electrons_per_atom": 5.4, "centre_eV": -1.68, "lower_mark_eV": -2.7, "upper_mark_eV": -0.6}}, "shares_within_0.3_eV_of_the_valence_band_top_percent": {"Br 4p": 58, "Np 5f": 31, "Cl 3p": 9, "the rest": 1}, "shares_within_0.3_eV_of_the_conduction_band_bottom_percent": {"Np 5f": 84, "Br 4p": 9, "Cl 3p": 5, "the rest": 2}, "shares_of_the_highest_filled_state_percent": {"Br 4p": 58, "Np 5f": 32, "Cl 3p": 9, "the rest": 1}, "shares_of_the_lowest_empty_state_percent": {"Np 5f": 86, "Br 4p": 9, "Cl 3p": 3, "the rest": 2}}, "structure": {"cell": {"a": 13.296, "b": 7.859, "c": 6.348, "beta": 91.99}, "sites": [["Cs", "4i", 0.3318, 0, 0.7357], ["Np", "2a", 0, 0, 0], ["Br", "8j", 0.0879, 0.2536, 0.7636], ["Cl", "4i", 0.1615, 0, 0.243]], "relaxed_in": "r²SCAN+U (U = 1 eV on Np)", "starting_structure": "a calculated one from the Alexandria database"}, "ground_state": {"method": "r²SCAN+U", "program": "dft", "energy_above_hull_meV_per_atom": 7, "magnetic_order": "antiferromagnetic", "kind_of_order_is_decided_in_this_method": false}, "notes_on_the_results": {"notes": ["Part of Np 6d lies far down, among the s bands, which pull its lower mark down to −13.6 eV, and can pull its centre too, which comes out at −3.84 eV, so neither is given as a value.", "The highest energy at which Cs 5p holds most of the states is −6.47 eV, and the next band begins 3.50 eV above that.", "The remaining notes are on the crystal's structure and ground state.", "The magnetic order is undecided, since the lowest states are too close to rank with confidence.", "The gap depends on the order: in r²SCAN+U and on the same k-points, another state, with a net moment of 3.0 μB per formula unit, has a gap that is 0.20 eV narrower.", "The electrons with a U may settle in several states, and this is the lowest that a search found in this cell."]}, "run_times": {"this_property": ["r²SCAN+U single point with density of states (18 atoms, 36 k-points, 324-point k-mesh for the density of states, spin-polarised): 6.0 min on 16 vCPUs (Intel Xeon)."]}}